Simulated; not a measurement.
{"formula": "Ca2PI", "space_group": "R-3m", "property": "dielectric response", "method": {"name": "r²SCAN perturbation theory for the field, and r²SCAN+rVV10 finite displacements for the vibrations, at 0 K", "program": "dft", "known_error": "In our tests against measurements, in r²SCAN, electronic permittivities of main-group and closed-shell compounds were typically 4% too high (65 crystals), and static ones under 20 were 4% off (85, mostly measured at room temperature)."}, "notes": ["The indices and the reflectance, at normal incidence, hold well below the gap and above the vibrations, and the polarisability is by Clausius and Mossotti's relation. A single permittivity is a mean over directions, and the single index and the reflectance follow from the mean electronic permittivity. The principal indices are listed lowest first, and the birefringence is their spread.", "Tensors have x along a and y in the plane of a and b, and a Born tensor is that of the atom at its site's listed position, with a row for each direction of the field.", "The listed frequencies are harmonic, at Γ and transverse, with each degenerate set given once. Stability away from Γ wasn't calculated.", "The values leave out spin–orbit coupling.", "The remaining notes are on the crystal's structure and ground state.", "The gap in r²SCAN+rVV10 is typically 20 to 30% too narrow, by our tests."], "caution": "The crystal's structure or ground state is in some doubt; see the notes after the results.", "structure": {"cell": {"a": 4.28, "c": 22.096}, "sites": [["Ca", "6c", 0, 0, 0.2697], ["P", "3a", 0, 0, 0], ["I", "3b", 0, 0, 0.5]], "relaxed_in": "r²SCAN+rVV10", "starting_structure": "a measured one from the Crystallography Open Database"}, "values": {"static_permittivity": 11.0, "electronic_permittivity": 5.45, "ionic_permittivity": 5.52, "refractive_index": 2.33, "principal_refractive_indices": [2.284, 2.36, 2.36], "birefringence": 0.076, "reflectance_below_the_gap": 0.16, "electronic_polarisability_Å3_per_formula_unit": 16.7, "static_permittivity_tensor": [[11.5, 0, 0], [0, 11.5, 0], [0, 0, 9.83]], "electronic_permittivity_tensor": [[5.57, 0, 0], [0, 5.57, 0], [0, 0, 5.22]], "born_charges_e": [{"site": "Ca", "mean": 2.22, "tensor": [[2.31, 0, 0], [0, 2.31, 0], [0, 0, 2.05]]}, {"site": "P", "mean": -3.02, "tensor": [[-3.33, 0, 0], [0, -3.33, 0], [0, 0, -2.41]]}, {"site": "I", "mean": -1.42, "tensor": [[-1.29, 0, 0], [0, -1.29, 0], [0, 0, -1.69]]}], "infrared_active_frequencies_cm-1": [73, 111, 258, 260], "permittivity_that_each_adds": [1.46, 0.8, 0.74, 2.53], "other_optical_frequencies_cm-1": [166, 246], "highest_polar_longitudinal_frequency_cm-1": 339}, "ground_state": {"method": "r²SCAN+rVV10", "program": "dft", "energy_above_hull_meV_per_atom": 0, "magnetic_order": "none"}, "notes_on_the_results": {"notes": ["Of the 5.52 that the ions add to the mean permittivity, 2.53 comes from the vibration at 260 cm⁻¹ (kinetic energy 72% P and 28% Ca), 1.46 from that at 73 cm⁻¹ (47% I, 38% Ca and 15% P) and 0.80 from that at 111 cm⁻¹ (46% I, 44% Ca and 10% P). The polar vibrations' mean frequency, weighted by what each adds and taken over inverse squares, is 120 cm⁻¹.", "The lowest optical vibration's kinetic energy is 47% I, 38% Ca and 15% P, and the highest one's 72% P and 28% Ca.", "The structure's symmetry forbids piezoelectricity.", "The remaining notes are on the crystal's structure and ground state.", "Learned potentials relaxed some other structures of this formula and put them higher, and DFT didn't calculate them, so one may still be lower."]}, "run_times": {"this_property": ["r²SCAN+rVV10 finite-difference Γ-point phonons with their ground state (4 atoms, 196 k-points): 12 s on 16 vCPUs (AMD EPYC).", "r²SCAN DFPT permittivity and Born charges with their ground state (4 atoms, 196 k-points, further k-points of its own for the field's response): 21 s on 4 vCPUs (AMD EPYC).", "Together these used 4.6 vCPU-minutes."]}}